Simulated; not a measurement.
{"formula": "Mg2SnO4", "space_group": "Imma", "property": "point defect", "of": {"defect": "interstitial O"}, "method": {"name": "r²SCAN supercell at one k-point, searched from several starting structures in PBEsol, relaxed in VASP, given its energies by single points in our DFT code, corrected for its size, and set against HSE06's band edges", "program": "VASP 6.6.1 for the supercells' structures, with our DFT code for their energies, our DFT code for the band edges and the permittivity, and pydefect 0.10.1 for the correction", "known_error": "This sort of defect wasn't checked systematically, but donors' levels deeper than 0.1 eV were 0.4 eV from measured ones on average, and anion vacancies' 0.6 eV; formation energies were 0.5 eV off for Schottky and Frenkel pairs, nearly all in halides, and a like calculation of neutral oxygen vacancies was 0.8 eV off. All those tests but the oxygen vacancies' had VASP's energies for the supercells, and not our DFT code's. The cells weren't relaxed again in our DFT code, which would usually change the energies only slightly. A capture's relaxation and emission peak are more sensitive to that."}, "notes": ["Charges from +2 to −2 were calculated, in a supercell of 84 atoms whose images lie 10.5 Å apart. There, at one mean-value k-point, away from Γ, VASP relaxed 16 defect structures with PBEsol, and then, with r²SCAN, the best at each charge that the defect held. A relaxation stops, often at its first step in the second functional, once it is predicted to gain under 4 meV more in the first or 8 meV in the second, and that gain is counted. One that runs out of steps may have up to 50 meV left. The size correction (after Kumagai and Oba) uses a static permittivity of 7.5 to 8.8 by axis.", "O₂ is taken as no richer than at 1000 K and 1 bar, and all else is at 0 K.", "The remaining notes are on the crystal's structure and ground state.", "The gap in r²SCAN is typically 20 to 30% too narrow, by our tests."], "caution": "Some of these results are doubtful; see the notes after them.", "values": {"host_band_gap_eV": 4.48, "stable_charges": [1, 0, -1, -2], "further_charges_may_be_stable": true, "transition_levels": [{"charges": "+1/0", "above_valence_band_eV": 1.58, "below_conduction_band_eV": 2.9}, {"charges": "0/-1", "above_valence_band_eV": 3.79, "below_conduction_band_eV": 0.69}, {"charges": "-1/-2", "above_valence_band_eV": 3.9, "below_conduction_band_eV": 0.57}], "formation_energy_with_fermi_level_at_valence_band_top_eV": {"+1": 1.43, "0": 3.01, "-1": 6.8, "-2": 10.7}, "formation_energy_with_fermi_level_in_mid_gap_eV": 3.01, "growth_for_these_energies": {"favours_the_defect": "most", "chemical_potentials_from_elements_at_0_K_eV": {"O": -1.1}, "in_equilibrium_with": ["O₂ gas at 1000 K and 1 bar"]}, "opposite_growth": {"chemical_potentials_from_elements_at_0_K_eV": {"O": -2.81}, "in_equilibrium_with": ["elemental Sn", "solid MgO from the Materials Project"], "adds_to_formation_energy_eV": 1.71}, "unpaired_electrons": {"+1": 1, "0": 0, "-1": 1, "-2": 0}, "capture_of_a_carrier": {"charge_before": 1, "captures": "electron", "zero_phonon_line_eV": 2.9, "relaxation_energy_eV": 1.15, "mean_phonon_energy_meV": 82, "huang_rhys_factor": null, "classical_barrier_to_nonradiative_capture_eV": 0.67, "emission_peak_if_radiative_eV": 1.75, "emission_width_at_300_K_eV": 0.75}}, "structure": {"cell": {"a": 6.046, "b": 6.216, "c": 8.596}, "sites": [["Mg", "4c", 0.25, 0.25, 0.25], ["Mg", "4e", 0, 0.25, 0.6371], ["Sn", "4a", 0, 0, 0], ["O", "8h", 0, 0.0181, 0.2357], ["O", "8i", 0.2334, 0.25, 0.0037]], "relaxed_in": "r²SCAN", "starting_structure": "a calculated one from the Materials Project"}, "ground_state": {"method": "r²SCAN", "program": "our DFT code", "energy_above_hull_meV_per_atom": 10, "magnetic_order": "none"}, "notes_on_the_results": {"notes": ["Aligned by the mean electrostatic potential, HSE06's valence-band top lies 0.81 eV below r²SCAN's, and its conduction-band bottom 0.20 eV above r²SCAN's, whose gap is 3.47 eV with the supercell's settings. These values leave out spin–orbit coupling, which hardly changes the ground state's gap. Unless it is said below, a deep level stays put while those edges move, so its depth changes by that edge's shift.", "The formation energies and levels are from single points in our DFT code with r²SCAN, at the same k-point, on the structures that VASP relaxed: the perfect cell's and the defect's at charges of +2, +1, 0, −1 and −2. The elements' energies are our DFT code's too, as the chemical potentials are. The structures, the spins, the orbitals that decide which states count and the relaxation that follows a capture are VASP's. So are r²SCAN's own gap and band edges above.", "At a charge of −2, it has 2 Mg at 1.91 Å, 1 Sn at 2.04 Å and 2 O at 2.22 to 2.31 Å. At a charge of −1, with one unpaired electron and 66% of the atoms' spin on one O, it has 2 Mg at 2.00 Å, 1 Sn at 2.09 Å and 2 O at 2.11 Å. At a charge of 0, it has 1 O at 1.55 Å. At a charge of +1, with one unpaired electron and 71% of the atoms' spin on two O, it has 1 O at 1.38 Å. At a charge of +2, it has 1 O at 1.37 Å, and one O atom has moved 0.7 Å away from it.", "From its element at 0 K, whatever else that would form, it costs 1.10 eV less.", "At a charge of +1 the defect can capture an electron from the conduction-band bottom, which frees 2.90 eV. The atoms then move, by 4.1 amu^½ Å in mass-weighted distance, and give 1.15 eV to phonons, so the emission peaks at 1.75 eV. Of that relaxation, 0.36 eV is the correction for the cell's size, mostly for the ions' polarisation beyond it. The motion and its forces are only those within the cell. By the forces that set off that motion, the phonons' mean energy is 82 meV, and so the Huang–Rhys factor is 14. That makes the band 0.72 eV wide at half its height in the cold, and 0.75 eV at 300 K. The two states' parabolas cross 0.67 eV up, which is the classical barrier to capture without light. Any error in HSE06's gap passes into these energies. Stiff modes rule the phonons' mean energy, and far softer ones the atoms' motion, so that Huang–Rhys factor can't be trusted. In our tests in GaN, this method's emission peaks were 0.15 to 0.9 eV too low.", "At a charge of +2, but for the move of the valence-band top to HSE06's, holes are bound hardly more deeply than in the perfect crystal, if at all, and may lie on the host. So that charge isn't counted. Whether a charge more positive than +1 is stable isn't known, since that turns on an energy that this method can't give.", "These numbers aren't settled, and are only for information. With the Fermi level at the valence-band top, the formation energy came out at 1.36 eV at a charge of +2. Counted from the valence-band top, the runs put the level (+2/+1) at 0.07 eV.", "The charge −1 is stable by only 0.06 eV, which is within this method's error, so it may not be stable at all. Each charge's spin was chosen at a k-point that splits degenerate levels, and in PBEsol unless another came close there, so a higher one may be the true one. Only its likeliest places were calculated, so a lower one may have been missed. Only the nearest neighbours are listed, so longer bonds may be left out. HSE06 often makes so wide a gap too narrow, by a few tenths of an eV or, in the widest, by over 2 eV, so levels may lie further from one edge or both than is given, and one just inside the true gap may be missed. The edges' error also passes into the formation energies of charged states, and of those with a shallow or localised carrier.", "The remaining notes are on the crystal's structure and ground state.", "The crystal lies 10 meV per atom above another structure of this formula, one from Alexandria in space group P4_122."]}, "run_times": {"this_property": ["Our DFT code, r²SCAN single point (14 atoms, 4×4×4 k-mesh): 9 s on 4 vCPUs (AMD EPYC).", "Our DFT code, HSE06 single point with band energies (14 atoms, 3×3×3 k-mesh, bands at 1 k-point): 14 s on 16 vCPUs (AMD EPYC).", "Our DFT code, r²SCAN single point with band energies (14 atoms, 5×5×5 k-mesh, bands at 4 k-points): 11 s on 4 vCPUs (AMD EPYC).", "Our DFT code, r²SCAN DFPT Γ-point phonons, permittivity and Born charges with their ground state (14 atoms, 4×4×4 k-mesh, further k-points of its own for the field's response): 23 s on 16 vCPUs (AMD EPYC).", "pydefect, finite-size charge corrections, 16 runs: 1 to 4 s each on 4 vCPUs (AMD EPYC), summing to 43 s.", "Our DFT code, r²SCAN single point, 6 runs (1 k-point): from 29 s (85 atoms) to 59 s (85 atoms, spin-polarised, charged cell) on 4 vCPUs (Intel Xeon), summing to 4.5 min.", "Its runs, timed or not, include those on the perfect crystal, and any on an element, but not those behind its hull of competing phases."]}}